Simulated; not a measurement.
{"formula": "ThV2Al20", "space_group": "Fd-3m", "property": "orbital make-up of the electronic states", "method": {"name": "r²SCAN, with Löwdin's projections of the states", "program": "our DFT code", "known_error": "In our tests on 61 crystals, our DFT code and VASP agreed within 0.05 eV on a centre and 1 point on a share nine times in ten, but another choice of orbitals often changes a share by 10 to 60% of itself, and typically moves a centre by 0.1 eV, or by 0.3 for an early metal's d and 0.7 for a metal's p."}, "notes": ["Our DFT code projects the states on free atoms' orbitals, made orthogonal by Löwdin's method, and our own script averages over energy, so counts and shares are approximate.", "A shell's centre is the mean energy of the middle 80% of its filled states, over all its element's atoms, and its marks are the means around their 10% and 90% points. Its count includes its share of the bonds, so a formally empty shell has one too.", "Energies are from the Fermi level, and states are counted down to −12 eV, or −17 for Th 6d, V 3d and Al 3p. A shell may have gaps between its marks, so its centre is a mean and needn't be a level. Weight in a distant band can pull a mark far out, and the centre too.", "Densities of states are of both spins, and are converged to about 5%, except beside narrow peaks and in dips. Those at the Fermi level are averaged over about 0.1 eV, so beside a steep edge they take in its tail.", "The rest of the states lies in shells that aren't named, such as most elements' outer s, or in no orbital, as between the atoms. Most metals' empty p shells aren't projected on, so their neighbours' counts and shares take in part of that weight.", "The d shell of Th is wide enough to take in part of the neighbours' states, so its weight in the filled states and at the Fermi level can be too high.", "The f shell of Th is empty in the free atom, so its count is mixed in from other states, and its weight in the filled states and at the Fermi level depends much on the projection.", "These states are calculated without spin–orbit coupling, which would split Th 5f and Th 6d."], "values": {"filled_shells": {"Th 6d": {"electrons_per_atom": 3.2, "centre_eV": -3.41, "lower_mark_eV": -6.5, "upper_mark_eV": -1.0}, "Th 5f": {"electrons_per_atom": 0.8, "centre_eV": -1.02, "lower_mark_eV": -3.4, "upper_mark_eV": -0.2}, "V 3d": {"electrons_per_atom": 4.3, "centre_eV": -2.18, "lower_mark_eV": -4.5, "upper_mark_eV": -0.6}, "Al 3p": {"electrons_per_atom": 2.1, "centre_eV": -4.29, "lower_mark_eV": -8.7, "upper_mark_eV": -1.1}}, "states_at_the_fermi_level_per_eV_per_atom": 0.34, "mean_states_per_eV_per_atom_in_ranges_from_the_fermi_level": {"−1.5 to 0 eV": 0.34, "−0.3 to 0 eV": 0.35, "0 to 0.3 eV": 0.45, "0 to 1.5 eV": 0.53}, "shares_at_the_fermi_level_percent": {"Al 3p": 44, "V 3d": 22, "Th 5f": 6, "Th 6d": 5, "the rest": 23}, "states_at_the_fermi_level_per_eV_per_atom_of_its_element": {"Th 6d": 0.4, "Th 5f": 0.48, "V 3d": 0.86, "Al 3p": 0.17}}, "structure": {"origin_choice": 2, "cell": {"a": 14.463}, "sites": [["Th", "8a", 0.125, 0.125, 0.125], ["V", "16d", 0.5, 0.5, 0.5], ["Al", "16c", 0, 0, 0], ["Al", "48f", 0.4879, 0.125, 0.125], ["Al", "96g", 0.0585, 0.0585, 0.3262]], "relaxed_in": "r²SCAN", "starting_structure": "a calculated one from the Materials Project"}, "ground_state": {"method": "r²SCAN", "program": "our DFT code", "energy_above_hull_meV_per_atom": 0, "magnetic_order": "none"}, "notes_on_the_results": {"notes": ["Within 1.5 eV of the Fermi level the density of states, per eV and atom and averaged over about 0.1 eV, is highest (0.62) at +1.20 eV. Within 1.5 eV of the Fermi level it is lowest (0.25) at the lower end of that range."]}, "run_times": {"this_property": ["Our DFT code, r²SCAN single point with density of states (46 atoms, 5×5×5 k-mesh, 8×8×8 k-mesh for the density of states): 61 s on 16 vCPUs (AMD EPYC)."]}}